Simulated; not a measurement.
{"material": "amorphous N₂₇Si₂₇C₂₆H₂₀ at 2.617 g/cm³", "family": "covalent amorphous films", "design": {"base": "Si", "second": "H", "second_percent": 20, "third": "N", "third_percent": 27, "fourth": "C", "fourth_percent": 26, "packing": 94}, "nominal_atomic_percent": {"C": 26.0, "H": 20.0, "N": 27.0, "Si": 27.0}, "method": "One cell of this glass, which learned potentials quenched from the melt and DFT then relaxed. One cell's values scatter about the glass's. Springs hindered gas molecules from forming while it was hot, and where there is Si they also hinder any O from bonding to C or H. The density is an input. So fast a quench leaves far more dangling bonds than a real film has, and the composition may really crystallise or unmix. VASP then calculated the cells in r²SCAN+rVV10 at one k-point, without spin. A cell counts as relaxed if no force is over 0.15 eV/Å. A learned potential proposes how the ions follow a strain or a field, and directions in which it slides are pinned. That can leave one cell's modulus a fifth too high. The moduli are Voigt's averages, an upper bound. Neighbours are counted within 0.4 Å of the sum of their covalent radii but not across four-membered rings, and their means are over the atoms other than hydrogen. The mean bond length averages each kind of bond's median, and leaves out bonds to hydrogen. The formation energy is from the elements' crystals and molecules, whose runs had their own cutoff and k-meshes, with no correction. The electrons' responses are plain r²SCAN's. The spectrum is of independent electrons on a finer mesh, with the empty bands raised by HSE06's shift. The index is at 633 nm, from ε∞ in a finite field, with that spectrum's dispersion. A defect's absorption can pull a cell's index below √ε∞.", "check_against_measurements": {"summary": "Against measurements on deposited films, at their measured densities, this method's mean error, and its root-mean-square error in a change, were: Young's modulus 15% high and 31% (9 cases, and 4 with no value); index 31% high and 76% (10 cases, and 7 with no value); dielectric constant κ 4% low and 23% (13 cases, and 1 with no value). Over amorphous materials of all sorts, they were 1% high and 2% for 50 bond lengths, and 1% high and 13% for 53 coordination numbers. The index did no better than predicting no change. No formation energy or thermal conductivity was compared.", "properties": {"Young's modulus": {"bar": "missed, with an error in a change of 31%, against a bar of 22% and 143% for predicting no change", "least_change_taken_as_resolved": "37%"}, "dielectric constant κ": {"bar": "missed, with an error in a change of 23%, against a bar of 15% and 40% for predicting no change", "least_change_taken_as_resolved": "27%"}, "mean bond length": {"bar": "missed, with an error in a change of 2.7% among films, against a bar of 2% and 22% for predicting no change", "least_change_taken_as_resolved": "4%"}, "mean coordination number": {"bar": "missed, with an error in a change of 13% (15% among films), against a bar of 10% and 69% for predicting no change", "least_change_taken_as_resolved": "17%"}}, "failed": {"refractive index": "an error in a change of 76%, against a bar of 3.5% and 18% for predicting no change"}}, "atoms_in_the_cell": {"C": 30, "H": 23, "N": 31, "Si": 31}, "density_g_per_cm3": 2.617, "youngs_modulus_gpa": 214.724, "mean_coordination": 3.489, "mean_bond_length_angstrom": 1.736, "formation_energy_ev_per_atom": -0.405, "pressure_gpa": -2.845, "bulk_modulus_gpa": 134.97, "shear_modulus_gpa": 86.943, "electronic_dielectric_constant": 4.798, "hse06_gap_between_levels_at_gamma_ev": 1.319, "failures": [], "structure_from_the_learned_potential": {"cubic_cell_side_angstrom": 10.232, "positions_angstrom": {"C": [[4.267, 3.208, 10.204], [8.94, 10.162, 7.163], [4.569, 0.667, 2.461], [7.719, 3.766, 6.313], [8.368, 4.945, 5.551], [0.911, 1.564, 9.497], [5.677, 3.189, 10.203], [6.436, 6.468, 6.749], [9.779, 4.619, 4.971], [1.505, 0.716, 5.614], [6.801, 0.969, 9.559], [7.668, 10.072, 10.077], [6.49, 5.324, 7.848], [8.609, 8.427, 5.653], [1.848, 2.533, 10.202], [3.338, 2.146, 9.974], [6.111, 6.101, 5.262], [0.964, 7.265, 5.13], [9.647, 9.495, 6.065], [6.901, 4.002, 7.346], [7.491, 8.845, 4.962], [1.675, 8.588, 5.038], [7.312, 5.446, 4.525], [0.357, 0.468, 10.04], [0.776, 9.741, 5.553], [0.527, 4.078, 6.03], [3.66, 4.633, 10.061], [6.684, 2.211, 10.151], [3.287, 5.842, 0.767], [2.99, 0.72, 5.141]], "H": [[5.506, 5.214, 8.293], [5.213, 5.487, 5.181], [1.092, 1.582, 6.109], [6.072, 4.166, 0.236], [3.154, 6.664, 0.073], [3.554, 6.029, 5.876], [1.516, 7.795, 7.606], [0.359, 4.683, 6.928], [0.588, 7.028, 6.122], [9.719, 3.898, 4.173], [0.139, 3.111, 6.365], [9.774, 1.857, 4.838], [7.561, 2.546, 0.455], [4.389, 1.166, 1.483], [10.153, 5.504, 4.481], [2.276, 8.736, 9.998], [1.586, 6.44, 4.809], [7.841, 6.239, 3.975], [0.101, 7.315, 4.466], [0.702, 1.792, 8.452], [4.37, 5.112, 9.386], [6.413, 3.189, 7.854], [7.511, 9.845, 4.548]], "N": [[1.215, 7.352, 2.269], [3.881, 7.454, 8.323], [10.013, 7.959, 10.006], [3.112, 10.022, 7.846], [1.383, 5.633, 8.8], [4.784, 9.1, 0.143], [8.152, 3.891, 2.305], [9.013, 5.204, 10.016], [3.207, 5.347, 3.24], [6.09, 9.061, 8.037], [8.729, 6.661, 2.003], [8.927, 6.668, 8.025], [6.037, 1.617, 4.912], [1.855, 10.097, 2.492], [3.923, 8.012, 2.742], [2.548, 2.65, 2.868], [4.63, 8.459, 5.813], [2.584, 3.064, 7.679], [8.827, 1.859, 4.476], [9.402, 9.405, 2.094], [6.601, 8.705, 2.12], [3.752, 3.41, 5.238], [6.903, 7.168, 10.095], [7.378, 1.224, 2.434], [0.648, 4.614, 1.841], [5.979, 5.974, 2.247], [5.394, 3.391, 3.0], [7.821, 0.738, 6.951], [2.927, 5.63, 6.563], [4.979, 1.577, 7.331], [10.191, 1.929, 2.116]], "Si": [[2.446, 4.004, 6.237], [3.732, 3.739, 3.545], [2.183, 4.047, 9.105], [6.364, 8.767, 9.694], [4.897, 9.186, 1.864], [9.191, 5.02, 1.493], [1.27, 2.975, 1.724], [2.923, 0.983, 3.264], [5.246, 7.802, 7.281], [4.289, 6.32, 2.248], [5.893, 1.697, 3.175], [7.721, 6.005, 9.108], [7.09, 7.104, 1.585], [4.489, 1.883, 5.695], [5.867, 7.927, 4.733], [3.445, 1.532, 8.206], [9.357, 9.58, 9.219], [3.482, 8.935, 9.191], [8.684, 2.29, 2.825], [6.286, 0.543, 7.867], [10.108, 6.379, 9.203], [9.919, 7.845, 1.527], [6.67, 4.554, 3.019], [7.782, 9.953, 1.713], [3.168, 9.369, 6.069], [1.909, 5.761, 2.025], [0.398, 0.317, 1.659], [7.617, 1.988, 5.665], [2.428, 6.647, 7.82], [2.191, 8.516, 3.137], [8.302, 6.716, 6.48]]}}, "structure_relaxed_by_dft": {"cubic_cell_side_angstrom": 10.232, "positions_angstrom": {"C": [[4.332, 3.252, 10.189], [8.984, 10.196, 7.186], [4.574, 0.662, 2.473], [7.715, 3.75, 6.311], [8.354, 4.936, 5.531], [0.93, 1.611, 9.521], [5.729, 3.242, 10.164], [6.418, 6.469, 6.722], [9.764, 4.613, 4.952], [1.429, 0.671, 5.635], [6.808, 1.003, 9.549], [7.701, 10.073, 10.056], [6.472, 5.333, 7.819], [8.492, 8.445, 5.512], [1.858, 2.573, 10.23], [3.394, 2.146, 10.006], [6.056, 6.057, 5.239], [0.941, 7.229, 5.168], [9.551, 9.471, 6.056], [6.889, 4.005, 7.333], [7.359, 8.798, 4.834], [1.665, 8.549, 5.113], [7.295, 5.429, 4.51], [0.409, 0.499, 10.063], [0.738, 9.679, 5.586], [0.517, 4.088, 6.013], [3.705, 4.67, 10.036], [6.739, 2.243, 10.133], [3.296, 5.873, 0.751], [2.948, 0.703, 5.165]], "H": [[5.495, 5.216, 8.285], [5.215, 5.356, 5.223], [0.973, 1.542, 6.091], [6.137, 4.226, 0.176], [3.138, 6.707, 0.08], [3.643, 5.968, 5.946], [1.493, 7.78, 7.613], [0.383, 4.715, 6.909], [0.55, 6.994, 6.161], [9.707, 3.872, 4.167], [0.131, 3.125, 6.373], [9.733, 1.929, 4.878], [7.618, 2.555, 0.455], [4.345, 1.16, 1.489], [10.131, 5.49, 4.435], [2.278, 8.733, 10.035], [1.567, 6.4, 4.855], [7.816, 6.239, 3.97], [0.087, 7.291, 4.491], [0.711, 1.822, 8.471], [4.398, 5.179, 9.37], [6.402, 3.198, 7.858], [7.312, 9.81, 4.443]], "N": [[1.27, 7.363, 2.274], [3.869, 7.469, 8.326], [10.049, 7.982, 9.985], [3.106, 10.042, 7.873], [1.378, 5.626, 8.792], [4.787, 9.048, 0.184], [8.176, 3.892, 2.291], [9.017, 5.228, 9.987], [3.234, 5.341, 3.226], [6.066, 9.065, 8.064], [8.773, 6.665, 1.99], [8.91, 6.716, 7.986], [6.007, 1.595, 4.892], [1.879, 10.066, 2.524], [4.077, 7.996, 2.904], [2.56, 2.645, 2.888], [4.586, 8.458, 5.832], [2.57, 3.061, 7.673], [8.801, 1.842, 4.485], [9.43, 9.403, 2.09], [6.648, 8.713, 2.098], [3.755, 3.401, 5.242], [6.93, 7.175, 10.089], [7.394, 1.224, 2.426], [0.661, 4.624, 1.845], [6.021, 5.973, 2.226], [5.407, 3.396, 3.0], [7.76, 0.679, 6.915], [2.933, 5.615, 6.574], [4.964, 1.581, 7.333], [10.216, 1.922, 2.149]], "Si": [[2.438, 3.989, 6.233], [3.749, 3.735, 3.552], [2.206, 4.051, 9.114], [6.385, 8.78, 9.714], [4.948, 9.201, 1.887], [9.21, 5.023, 1.469], [1.288, 2.977, 1.743], [2.934, 0.975, 3.288], [5.239, 7.81, 7.298], [4.333, 6.302, 2.234], [5.898, 1.697, 3.154], [7.717, 6.016, 9.076], [7.133, 7.112, 1.57], [4.474, 1.869, 5.703], [5.687, 7.852, 4.681], [3.453, 1.568, 8.249], [9.402, 9.656, 9.202], [3.48, 8.951, 9.217], [8.7, 2.281, 2.834], [6.271, 0.551, 7.887], [10.108, 6.412, 9.161], [9.964, 7.857, 1.507], [6.692, 4.541, 2.995], [7.82, 9.967, 1.682], [3.136, 9.375, 6.13], [1.934, 5.762, 2.021], [0.436, 0.314, 1.681], [7.582, 1.951, 5.676], [2.431, 6.642, 7.823], [2.206, 8.505, 3.211], [8.281, 6.717, 6.423]]}}, "run_times": ["melt and quenches on learned NEPs in LAMMPS, and an anneal on PET-MAD-S 1.6, 6 runs (114 to 115 atoms): 3,246 to 4,299 s each on 4 vCPUs (Intel Xeon).", "r²SCAN+rVV10 relaxation in VASP, 6 runs (114 to 115 atoms): 468 to 993 s each on 16 vCPUs (AMD EPYC, Intel Xeon).", "r²SCAN response to a field in VASP, with no result, 2 runs: 67 to 96 s each on 16 vCPUs (AMD EPYC).", "r²SCAN+rVV10 elastic constants in VASP, 6 runs (114 to 115 atoms): 611 to 1,138 s each on 16 vCPUs (AMD EPYC, Intel Xeon).", "HSE06 levels in VASP, 4 runs (115 atoms): 116 to 723 s each on 16 vCPUs (AMD EPYC, Intel Xeon).", "r²SCAN optical spectrum in VASP, 4 runs (115 atoms): 363 to 844 s each on 16 vCPUs (AMD EPYC, Intel Xeon).", "r²SCAN response to a field in VASP, 2 runs (115 atoms): 499 to 716 s each on 16 vCPUs (Intel Xeon).", "r²SCAN response to a field in VASP (again, by damped steps, as the Born charges had missed their sum rule) (115 atoms): 3,501 s on 16 vCPUs (AMD EPYC).", "r²SCAN+rVV10 force constants in VASP, 2 runs (115 atoms): 657 to 735 s each on 16 vCPUs (AMD EPYC)."]}